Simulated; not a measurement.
{"formula": "Dy2Tc2O7", "space_group": "Fd-3m", "property": "orbital make-up of the electronic states", "method": {"name": "r²SCAN, with Löwdin's projections of the states", "program": "our DFT code", "known_error": "In our tests on 61 crystals, our DFT code and VASP agreed within 0.05 eV on a centre and 1 point on a share nine times in ten, but another choice of orbitals often changes a share by 10 to 60% of itself, and typically moves a centre by 0.1 eV, or by 0.3 for an early metal's d and 0.7 for a metal's p."}, "notes": ["Our DFT code projects the states on free atoms' orbitals, made orthogonal by Löwdin's method, and our own script averages over energy, so counts and shares are approximate.", "A shell's centre is the mean energy of the middle 80% of its filled states, over all its element's atoms, and its marks are the means around their 10% and 90% points. Its count includes its share of the bonds, so a formally empty shell has one too.", "What a shell has below the lowest energy that is counted, as in the 2s bands of N, O and F, is left out, so its count can be short.", "Energies are from the valence-band top, and states are counted down to −12 eV. A shell may have gaps between its marks, so its centre is a mean and needn't be a level. Weight in a distant band can pull a mark far out, and the centre too.", "The shares of the highest filled and the lowest empty state are means over any states that are degenerate with them. Those within 0.3 eV can differ, since a flatter band nearby can outweigh that state.", "The rest of the states lies in shells that aren't named, such as most elements' outer s, or in no orbital, as between the atoms. Most metals' empty p shells aren't projected on, so their neighbours' counts and shares take in part of that weight.", "The d shell of Dy is wide enough to take in part of the neighbours' states, so its weight in the filled states can be too high.", "The remaining notes are on the crystal's structure and ground state.", "Dy is calculated as trivalent, with its 4f electrons held in the core, so their moment and levels are left out. Its PAW file is pslibrary's, regenerated with an added f projector that was set by agreement with VASP.", "r²SCAN can choose the wrong magnetic order, or give one to a crystal that really has none."], "caution": "The crystal's structure or ground state is in some doubt; see the notes after the results.", "structure": {"origin_choice": 2, "cell": {"a": 10.21}, "sites": [["Dy", "16c", 0, 0, 0], ["Tc", "16d", 0.5, 0.5, 0.5], ["O", "8a", 0.125, 0.125, 0.125], ["O", "48f", 0.4132, 0.125, 0.125]], "relaxed_in": "r²SCAN", "starting_structure": "a calculated one from the Materials Project"}, "values": {"filled_shells": {"Dy 5d": {"electrons_per_atom": 1.1, "centre_eV": -4.47, "lower_mark_eV": -6.2, "upper_mark_eV": -2.3}, "Tc 4d": {"electrons_per_atom": 4.7, "centre_eV": -3.47, "lower_mark_eV": -6.6, "upper_mark_eV": -0.3}, "O 2p": {"electrons_per_atom": 4.9, "centre_eV": -4.01, "lower_mark_eV": -6.3, "upper_mark_eV": -2.0}}, "shares_within_0.3_eV_of_the_valence_band_top_percent": {"Tc 4d": 61, "O 2p": 35, "Dy 5d": 2, "the rest": 2}, "shares_within_0.3_eV_of_the_conduction_band_bottom_percent": {"Tc 4d": 83, "O 2p": 12, "Dy 5d": 2, "the rest": 4}, "shares_of_the_highest_filled_state_percent": {"Tc 4d": 60, "O 2p": 36, "Dy 5d": 1, "the rest": 2}, "shares_of_the_lowest_empty_state_percent": {"Tc 4d": 86, "O 2p": 8, "Dy 5d": 2, "the rest": 4}}, "ground_state": {"method": "r²SCAN", "program": "our DFT code", "energy_above_hull_meV_per_atom": 0, "magnetic_order_without_4f_moments": "antiferromagnetic"}, "notes_on_the_results": {"notes": ["The remaining notes are on the crystal's structure and ground state.", "In its magnetic order, a distortion shifts atoms by up to 0.01 Å, which is averaged out in the structure that is given.", "Without a U, the gap in r²SCAN of a compound with moments on an open d shell can be several times too narrow."]}, "run_times": {"this_property": ["Our DFT code, r²SCAN single point with density of states (44 atoms, 48 k-points, 384-point k-mesh for the density of states, spin-polarised): 5.0 min on 16 vCPUs (AMD EPYC)."]}}